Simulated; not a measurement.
{"formula": "PtS2", "space_group": "P-3m1", "property": "point defect", "of": {"defect": "N on S's site"}, "method": {"name": "r²SCAN+rVV10 supercell at one k-point, searched from several starting structures in PBEsol, corrected for its size, and set against HSE06's band edges", "program": "VASP 6.6.1, with our DFT code for the band edges and the permittivity, and pydefect 0.10.1 for the correction", "known_error": "Twenty-four acceptors' levels were 0.26 eV from measured ones on average, and mostly too deep; formation energies were 0.5 eV off for Schottky and Frenkel pairs, nearly all in halides, and a like calculation of neutral oxygen vacancies was 0.8 eV off."}, "notes": ["Charges from +1 to −1 were calculated, in a supercell of 54 atoms whose images lie 10.7 Å apart. There, at one mean-value k-point, away from Γ, VASP relaxed six defect structures with PBEsol, and then, with r²SCAN+rVV10, the best at each charge that the defect held. A relaxation stops, often at its first step in the second functional, once it is predicted to gain under 4 meV more in the first or 8 meV in the second, and that gain is counted. One that runs out of steps may have up to 50 meV left. The size correction (after Kumagai and Oba) uses a static permittivity of 9.9 to 19.4 by axis.", "N₂ is taken as no richer than at 1000 K and 1 bar, and all else is at 0 K."], "caution": "Some of these results are doubtful; see the notes after them.", "values": {"host_band_gap_eV": 1.22, "stable_charges": [0, -1], "transition_levels": [{"charges": "0/-1", "above_valence_band_eV": 0.81, "below_conduction_band_eV": 0.41}], "formation_energy_with_fermi_level_at_valence_band_top_eV": {"+1": 4.44, "0": 3.75, "-1": 4.56}, "formation_energy_with_fermi_level_in_mid_gap_eV": 3.75, "growth_for_these_energies": {"favours_the_defect": "most", "chemical_potentials_from_elements_at_0_K_eV": {"N": -1.03, "S": -0.3}, "in_equilibrium_with": ["N₂ gas at 1000 K and 1 bar", "solid PtS from the Materials Project"]}, "unpaired_electrons": {"0": 1, "-1": 0}, "capture_of_a_carrier": {"charge_before": -1, "captures": "hole", "zero_phonon_line_eV": 0.81, "relaxation_energy_eV": 0.22, "mean_phonon_energy_meV": 47, "huang_rhys_factor": 4.8, "classical_barrier_to_nonradiative_capture_eV": 0.39, "emission_peak_if_radiative_eV": 0.59, "emission_width_at_300_K_eV": 0.28}}, "structure": {"cell": {"a": 3.552, "c": 5.127}, "sites": [["Pt", "1a", 0, 0, 0], ["S", "2d", "1/3", "2/3", 0.2391]], "relaxed_in": "r²SCAN+rVV10", "starting_structure": "a measured one from the Crystallography Open Database"}, "ground_state": {"method": "r²SCAN+rVV10", "program": "our DFT code", "energy_above_hull_meV_per_atom": 0, "magnetic_order": "none"}, "notes_on_the_results": {"notes": ["Aligned by the mean electrostatic potential, HSE06's valence-band top lies 0.21 eV below r²SCAN+rVV10's, and its conduction-band bottom 0.24 eV above r²SCAN+rVV10's, whose gap is 0.77 eV with the supercell's settings. These values leave out spin–orbit coupling, which widens the ground state's gap by 0.05 eV. Unless it is said below, a deep level stays put while those edges move, so its depth changes by that edge's shift.", "At a charge of −1, it has 3 Pt at 2.16 Å, where S had 3 Pt at 2.39 Å, and lies 0.3 Å off the site. At a charge of 0, with one unpaired electron and 73% of the atoms' spin on one N, it has 3 Pt at 2.10 Å, where S had 3 Pt at 2.39 Å, and lies 0.5 Å off the site.", "At a charge of −1 the defect can capture a hole from the valence-band top, which frees 0.81 eV. The atoms then move, by 1.2 amu^½ Å in mass-weighted distance, and give 0.22 eV to phonons, so the emission peaks at 0.59 eV. By the forces that set off that motion, the phonons' mean energy is 47 meV, and so the Huang–Rhys factor is 4.8. That makes the band 0.24 eV wide at half its height in the cold, and 0.28 eV at 300 K. The two states' parabolas cross 0.39 eV up, which is the classical barrier to capture without light. Any error in HSE06's gap passes into these energies. Stiff modes rule the phonons' mean energy, so the Huang–Rhys factor is a lower bound. In our tests in GaN, this method's emission peaks were 0.15 to 0.9 eV too low.", "At a charge of +1, where it isn't stable, the last carriers may be the band's own, which only so small a cell holds near the defect. Only the nearest neighbours are listed, so longer bonds may be left out.", "The remaining notes are on the crystal's structure and ground state.", "At its size, the gap in r²SCAN+rVV10 is typically 20 to 40% too narrow, by our tests, and can be under half the real one."]}, "run_times": {"this_property": ["Our DFT code, r²SCAN single point, 2 runs (3 atoms): 2 s (240 k-points) and 7 s (864 k-points) on 4 vCPUs (Intel Xeon).", "Our DFT code, r²SCAN single point with band energies, 4 runs (3 atoms): from 2 s (384 k-points, bands at 4 k-points) to 11 s (450 k-points, bands at 232 k-points) on 4 vCPUs, summing to 23 s.", "Our DFT code, HSE06 single point with band energies (3 atoms, 288 k-points, bands at 3 k-points): 16 s on 16 vCPUs (AMD EPYC).", "Our DFT code, HSE06 single point (3 atoms, 288 k-points): 7 s on 16 vCPUs (AMD EPYC).", "Our DFT code, r²SCAN DFPT Γ-point phonons, permittivity and Born charges with their ground state (3 atoms, 450 k-points, 576-point k-mesh for the field's response in a reduced basis): 79 s on 4 vCPUs (AMD EPYC).", "pydefect, finite-size charge corrections, 12 runs: 2 to 3 s each on 4 vCPUs, summing to 31 s.", "Its runs, timed or not, include those on the perfect crystal, and any on an element, but not those behind its hull of competing phases."]}}